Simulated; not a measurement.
{"formula": "Ba2SrTi2O7", "space_group": "I4/mmm", "property": "infrared spectrum", "method": {"name": "r²SCAN, from the harmonic vibrations at Γ and the Born charges", "program": "dft", "known_error": "In our tests of r²SCAN on 200 measured infrared and Raman lines of 41 crystals, half of the frequencies were within 1.6% and nine in ten within 7%, soft ones worst, but no intensity was compared with a measurement."}, "notes": ["By symmetry, the optical modes are 4A1g + B1g + 5Eg, seen in Raman spectra alone; 5A2u + 6Eu, seen in infrared spectra alone; and B2u, seen in neither.", "Only a few kinds of bond are examined in naming a mode's motion, so it may also stretch others.", "The lines are at their harmonic, transverse frequencies, and a negative one is imaginary. Stability away from Γ wasn't calculated. Intensities are areas, averaged over directions and for a mole of the formula as it's written. A relative one has the largest as 100, and is null where symmetry forbids the line. Brackets give the direction of the field that is absorbed. Only the main shares of the kinetic energy are given.", "The remaining notes are on the crystal's structure and ground state.", "The gap in r²SCAN is typically 20 to 30% too narrow, by our tests."], "caution": "Some of these results are doubtful; see the notes after them.", "structure": {"cell": {"a": 3.965, "c": 21.178}, "sites": [["Ba", "4e", 0, 0, 0.1826], ["Sr", "2a", 0, 0, 0], ["Ti", "4e", 0, 0, 0.4075], ["O", "2b", 0, 0, 0.5], ["O", "4e", 0, 0, 0.3149], ["O", "8g", 0, 0.5, 0.0908]], "relaxed_in": "r²SCAN", "starting_structure": "a calculated one, made by putting other elements into a structure from the Materials Project or the Crystallography Open Database and relaxing it with the learned potential PET-OMat"}, "values": {"infrared_active_lines": 11, "strongest_line_cm-1": null, "as_calculated_for_the_unstable_structure": {"strongest_line_cm-1": null, "its_intensity_km_per_mol": null, "total_intensity_km_per_mol": 19756, "highest_polar_longitudinal_frequency_cm-1": 753, "lines": [{"frequency_cm-1": -111, "symmetry": "Eu (⊥ c)", "relative_intensity": 100, "raman_active": false, "kinetic_energy": "O 57%, Ti 40%", "motion": "stretches Ti–O"}, {"frequency_cm-1": -26, "symmetry": "Eg", "relative_intensity": null, "raman_active": true, "kinetic_energy": "Ti 74%, Ba 17%", "motion": "stretches Ti–O"}, {"frequency_cm-1": 93, "symmetry": "Eg", "relative_intensity": null, "raman_active": true, "kinetic_energy": "Ba 66%, O 30%"}, {"frequency_cm-1": 100, "symmetry": "Eu (⊥ c)", "relative_intensity": 2, "raman_active": false, "kinetic_energy": "Sr 67%, Ba 29%"}, {"frequency_cm-1": 128, "symmetry": "A1g", "relative_intensity": null, "raman_active": true, "kinetic_energy": "Ba 92%"}, {"frequency_cm-1": 155, "symmetry": "A2u (∥ c)", "relative_intensity": 2, "raman_active": false, "kinetic_energy": "Sr 54%, Ba 38%"}, {"frequency_cm-1": 161, "symmetry": "Eu (⊥ c)", "relative_intensity": 1, "raman_active": false, "kinetic_energy": "Ti 42%, O 22%, Ba 22%"}, {"frequency_cm-1": 168, "symmetry": "A2u (∥ c)", "relative_intensity": 5, "raman_active": false, "kinetic_energy": "O 38%, Sr 30%, Ti 21%"}, {"frequency_cm-1": 176, "symmetry": "Eg", "relative_intensity": null, "raman_active": true, "kinetic_energy": "O 63%, Ti 20%, Ba 17%"}, {"frequency_cm-1": 249, "symmetry": "A1g", "relative_intensity": null, "raman_active": true, "kinetic_energy": "Ti 52%, O 41%"}, {"frequency_cm-1": 250, "symmetry": "Eu (⊥ c)", "relative_intensity": 0, "raman_active": false, "kinetic_energy": "O 100%"}, {"frequency_cm-1": 271, "symmetry": "Eg", "relative_intensity": null, "raman_active": true, "kinetic_energy": "O 100%"}, {"frequency_cm-1": 300, "symmetry": "Eu (⊥ c)", "relative_intensity": 1, "raman_active": false, "kinetic_energy": "O 99%"}, {"frequency_cm-1": 300, "symmetry": "B2u", "relative_intensity": null, "raman_active": false, "kinetic_energy": "O 100%"}, {"frequency_cm-1": 318, "symmetry": "B1g", "relative_intensity": null, "raman_active": true, "kinetic_energy": "O 100%"}, {"frequency_cm-1": 318, "symmetry": "A2u (∥ c)", "relative_intensity": 34, "raman_active": false, "kinetic_energy": "Ti 54%, O 46%", "motion": "stretches Ti–O"}, {"frequency_cm-1": 466, "symmetry": "A1g", "relative_intensity": null, "raman_active": true, "kinetic_energy": "O 93%"}, {"frequency_cm-1": 467, "symmetry": "A2u (∥ c)", "relative_intensity": 0, "raman_active": false, "kinetic_energy": "O 93%"}, {"frequency_cm-1": 480, "symmetry": "Eg", "relative_intensity": null, "raman_active": true, "kinetic_energy": "O 98%", "motion": "stretches Ti–O"}, {"frequency_cm-1": 501, "symmetry": "Eu (⊥ c)", "relative_intensity": 7, "raman_active": false, "kinetic_energy": "O 99%", "motion": "stretches Ti–O"}, {"frequency_cm-1": 591, "symmetry": "A1g", "relative_intensity": null, "raman_active": true, "kinetic_energy": "O 60%, Ti 39%", "motion": "stretches Ti–O"}, {"frequency_cm-1": 697, "symmetry": "A2u (∥ c)", "relative_intensity": 3, "raman_active": false, "kinetic_energy": "O 97%", "motion": "stretches Ti–O"}]}}, "ground_state": {"method": "r²SCAN", "program": "dft", "energy_above_hull_meV_per_atom": 10, "magnetic_order": "none"}, "notes_on_the_results": {"notes": ["The mode at 111i cm⁻¹ would give the strongest line if its frequency were real. No line or strength counts as a value, since the structure is unstable.", "The Born charges, as means over directions and each element's atoms, are 2.78 for Ba, 2.43 for Sr, 6.46 for Ti and −2.99 for O. A line's dipole needn't follow from the mean Born charges, since their principal values run from −5.42 to −1.69 for O.", "An imaginary frequency means that in r²SCAN the crystal would distort along that vibration. Moving the atoms along the vibration at 111i cm⁻¹ would lower the space group to Imm2 or Fmm2, or further, depending on how its components are combined."]}, "run_times": {"this_property": ["r²SCAN DFPT Γ-point phonons, permittivity and Born charges with their ground state (12 atoms, 100 k-points, further k-points of its own for the field's response): 41 s on 4 vCPUs (AMD EPYC 9R45)."]}}